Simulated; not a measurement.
{"formula": "Zr3Zn3O", "space_group": "Fd-3m", "property": "electron–phonon coupling and superconductivity", "method": {"name": "An attempt at harmonic phonons and their coupling to the electrons by linear response in r²SCAN, without spin–orbit coupling, and then at the isotropic Eliashberg equations, with an assumed μ* of 0.13, the conventional value (arXiv:cond-mat/9604124), which we take at the phonons' root mean square energy", "program": "dft", "known_error": "In our tests on 39 superconductors it gave 0.3 to 5.5 times the measured transition temperature, and typically 1.3 times, on 20 its λ was typically 1.5 times the value inferred from experiment, and a few metals that hardly superconduct, or don't, got transitions of up to 12 K."}, "notes": ["The DFT code relaxed the crystal again in r²SCAN, where its volume is the same. Linear response gave its harmonic phonons and their coupling to the electrons, on a mesh that stands for a supercell 12 Å wide. The electrons' smearing of 0.4 eV, with which the phonons were calculated, can hide a weak charge-density wave. For the sums over the Fermi surface, the phonons and their coupling were interpolated onto a much denser mesh."], "caution": "Some of these results are doubtful; see the notes after them.", "values": {"electron_phonon_coupling_lambda": null, "superconducting_temperature_K": null}, "structure": {"origin_choice": 2, "cell": {"a": 12.08}, "sites": [["Zr", "48f", 0.4379, 0.125, 0.125], ["Zn", "16c", 0, 0, 0], ["Zn", "32e", 0.206, 0.206, 0.206], ["O", "16d", 0.5, 0.5, 0.5]], "relaxed_in": "r²SCAN", "starting_structure": "a calculated one from the Alexandria database"}, "ground_state": {"method": "r²SCAN", "program": "dft", "energy_above_hull_meV_per_atom": 14, "magnetic_order": "ferromagnetic", "kind_of_order_is_decided_in_this_method": false}, "notes_on_the_results": {"notes": ["Those differ slightly, which adds to the error of any difference between the runs, and can by itself fail a check.", "No value is given. The ground state has moments, which a run in PBEsol didn't keep, and this calculation is of the crystal without them.", "Its Fermi surface has features that are too fine for the mesh. There were 2 runs, in which the phonons' mesh, the k-points and the Fermi surface's mesh stood for supercells of the following widths. At 12, 36 and 97 Å, the Fermi surface wasn't well resolved, and λ was 2.43. At 12, 36 and 145 Å, the Fermi surface wasn't well resolved, and λ was 2.36. No larger mesh was tried, by our limits on a calculation's memory and time. The run's numbers follow all the same. They may be far off.", "Coupling: λ = 2.36, with 1.06 states per eV per atom at r²SCAN's Fermi level. The density of states is averaged over much less than 0.1 eV, and a mean over that range differs from it. The phonons that couple have a logarithmic mean of 13.8 meV and a root mean square of 18.0 meV, so λ⟨ω²⟩ = 761 meV². That product goes inversely as the mass of the atoms that move, so it weighs light atoms most, and compares the strength of scattering only between crystals of like masses. The highest phonon is 55.0 meV.", "Phonons under 13.8 meV give half of λ. By wavevector, the 42% of the zone that couples most strongly gives half. The three lowest of the 84 branches give 17%. By the atoms that move, Zr gives 1.45, Zn gives 0.79 and O gives 0.11.", "Transition: the isotropic Eliashberg equations give 28.6 K with an assumed repulsion of μ* = 0.13 at the phonons' root mean square energy, 31.3 K with 0.10 and 25.9 K with 0.16. McMillan's formula gives 24.0 K, and Allen and Dynes's 29.5 K.", "The anisotropic equations, which let the gap vary over the Fermi surface as it can in a clean crystal, and follow the density of states away from the Fermi level, give 23.0 K. At a quarter of that temperature, the middle 90% of the states at the Fermi level have gaps of 4.12 to 5.34 meV, a spread of 25% of their mean.", "The coupling makes the electrons 1 + λ = 3.36 times as heavy, and with that their heat capacity over the temperature is γ = 58.83 mJ/(mol K²) per formula unit. The bands alone give a plasma energy of E = 1.7 eV and a Fermi speed of v = 0.13 × 10⁶ m/s, in the mean over directions. Without defects, the London penetration depth is then ħc√(1 + λ)/E = 214 nm. Mitrović's fit gives a superconducting gap of Δ = 6.12 meV for the isotropic transition, and so a coherence length of ħv/(πΔ(1 + λ)) = 1.3 nm.", "With an eighth of the points on the mesh for the Fermi surface, λ comes out 5% lower, and the transition 1.1 K lower. The density of states on the mesh for the Fermi surface is 30% above the converged one, so λ is probably about as much too high. The figure that is given for the states at the Fermi level is the converged one, and not the mesh's. These numbers are from the run at 12, 36 and 145 Å. At q = (0.5, 0.5, 0.5) in the reciprocal axes of the cell that is given, where a distortion would double the primitive cell, the phonons are merely interpolated, so an instability there could be missed.", "Its λ is over 1.3, and one so large is often overstated. In our test, three compounds with one got about two to four times the λ that measurements give. The Fermi level lies on a narrow peak, where the density of states is 57% above its mean over about 0.2 eV either way. The smeared phonons don't feel that peak, and scattering would wash it out, so λ may be too high. Spin fluctuations are left out, and if they are strong here they would lower the transition, or remove it.", "The remaining notes are on the crystal's structure and ground state.", "DFT often gives a metal weak moments that the real one lacks, so this one's may not be real."]}, "run_times": {"this_property": ["r²SCAN single point (28 atoms, 3×3×3 k-mesh): 8 s on 4 vCPUs (AMD EPYC).", "r²SCAN single point (28 atoms, 6×6×6 k-mesh): 10 s on 16 vCPUs (AMD EPYC).", "r²SCAN relaxation (28 atoms, 5×5×5 k-mesh, 2 steps): 9 s on 16 vCPUs (AMD EPYC).", "r²SCAN DFPT electron–phonon coupling with its ground state, Boltzmann resistivity and Eliashberg equations (28 atoms, 108 k-points, 4-point q-mesh, 2,048-point fine k- and q-mesh): 3.1 h on 60 vCPUs (Intel Xeon).", "r²SCAN DFPT electron–phonon coupling with its ground state, Boltzmann resistivity and Eliashberg equations (28 atoms, 108 k-points, 4-point q-mesh, 6,912-point fine k- and q-mesh): 15 h on 60 vCPUs (Intel Xeon).", "Together these used 1079 vCPU-hours."]}}